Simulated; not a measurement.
{"formula": "MgCdZn2Te4", "space_group": "I-42m", "property": "electric field gradients and quadrupole couplings", "method": {"name": "r²SCAN+rVV10", "program": "dft", "known_error": "In our tests on 74 crystals, 83 quadrupole couplings of various elements lay typically 10% from the measured ones, and within 25% four times in five, though small ones can be far off."}, "notes": ["The gradients are for atoms at rest. Vzz is the tensor's principal value of largest size. A coupling is the size of eQVzz/h, for the isotope's tabulated quadrupole moment Q (Stone, IAEA, INDC(NDS)-0833, 2021).", "Spin–orbit coupling is left out, which can move the gradients at and beside Te. In our tests it moved some heavy elements' by next to nothing, and Bi's in Bi₂Se₃ by over half.", "The remaining notes are on the crystal's structure and ground state.", "The gap in r²SCAN+rVV10 is typically 20 to 30% too narrow, by our tests.", "With spin–orbit coupling a gap in r²SCAN+rVV10 is usually too narrow, so it needn't be nearer the real one than the gap without."], "values": {"sites": {"Mg": {"Vzz_1e21_V_per_m2": -0.46, "asymmetry": 0.0, "isotope": "25Mg", "quadrupole_coupling_size_MHz": 2.21, "highest_NQR_line_MHz": 0.663}, "Cd": {"Vzz_1e21_V_per_m2": -1.98, "asymmetry": 0.0}, "Zn": {"Vzz_1e21_V_per_m2": 0.76, "asymmetry": 0.0, "Vzz_axis": "along c", "isotope": "67Zn", "quadrupole_coupling_size_MHz": 2.26, "highest_NQR_line_MHz": 0.677}, "Te": {"Vzz_1e21_V_per_m2": -12.7, "asymmetry": 0.3}}}, "structure": {"cell": {"a": 6.248, "c": 12.686}, "sites": [["Mg", "2a", 0, 0, 0], ["Cd", "2b", 0, 0, 0.5], ["Zn", "4d", 0, 0.5, 0.25], ["Te", "8i", 0.2469, 0.2469, 0.134]], "relaxed_in": "r²SCAN+rVV10", "starting_structure": "a calculated one from the Alexandria database"}, "ground_state": {"method": "r²SCAN+rVV10", "program": "dft", "energy_above_hull_meV_per_atom": 17, "magnetic_order": "none"}, "run_times": {"this_property": ["r²SCAN+rVV10 single point with electric field gradients (8 atoms, 147 k-points): 16 s on 4 vCPUs (AMD EPYC)."]}}